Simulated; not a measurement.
{"formula": "BaNiAgP", "space_group": "P4/nmm", "property": "band gap", "method": {"name": "HSE06, without phonons or spin–orbit coupling", "program": "dft", "known_error": "In our tests HSE06 closed several narrow gaps, of up to 0.3 eV, and an optical one of 0.75 eV. A zero can also be false where the real crystal has a lower symmetry."}, "structure": {"origin_choice": 2, "cell": {"a": 3.912, "c": 11.598}, "sites": [["Ba", "2c", 0.25, 0.25, 0.2428], ["Ni", "2a", 0.75, 0.25, 0], ["Ag", "2b", 0.75, 0.25, 0.5], ["P", "2c", 0.25, 0.25, 0.9034]], "relaxed_in": "r²SCAN", "starting_structure": "a calculated one from the Alexandria database"}, "values": {"band_gap_eV": 0.0}, "ground_state": {"method": "r²SCAN", "program": "dft", "energy_above_hull_meV_per_atom": 126, "band_gap_eV": 0.0, "magnetic_order": "none"}, "run_times": {"this_property": ["HSE06 single point with band energies (8 atoms, 147 k-points, bands at 7 k-points): 29 s on 16 vCPUs (AMD EPYC)."]}}